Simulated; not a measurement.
{"formula": "Cs2RbOCl", "space_group": "Cmcm", "property": "Bader charges", "method": {"name": "r²SCAN+rVV10, with Bader's analysis of the density", "program": "our DFT code", "known_error": "In our tests on over 100 crystals, our DFT code's and VASP's mean charges of an element differed by 0.01 e in the median, and by about 0.3 e at most, in perchlorates, where our DFT code's match a calculation with all the electrons."}, "notes": ["A Bader charge is not an oxidation state: in a salt it's usually smaller, and in an alloy it also counts how the atoms share the space.", "Our own script averages the atoms' charges, and gives any maximum of the density on a bond between two like atoms of a non-metal or metalloid to those atoms.", "The remaining notes are on the crystal's structure and ground state.", "The gap in r²SCAN+rVV10 is typically 20 to 30% too narrow, by our tests."], "values": {"mean_charges_e": {"Cs": 0.77, "Rb": 0.8, "O": -1.48, "Cl": -0.85}, "mean_basin_volumes_Å3": {"Cs": 38.3, "Rb": 29.3, "O": 20.7, "Cl": 35.6}}, "structure": {"cell": {"a": 4.241, "b": 14.531, "c": 10.546}, "sites": [["Cs", "8f", 0, 0.371, 0.0482], ["Rb", "4c", 0, 0.0642, 0.25], ["O", "4a", 0, 0, 0], ["Cl", "4c", 0, 0.734, 0.25]], "relaxed_in": "r²SCAN+rVV10", "starting_structure": "a calculated one from the Alexandria database"}, "ground_state": {"method": "r²SCAN+rVV10", "program": "our DFT code", "energy_above_hull_meV_per_atom": 25, "magnetic_order": "none"}, "run_times": {"this_property": ["Our DFT code, r²SCAN+rVV10 single point with Bader charges (10 atoms, 144 k-points): 28 s on 4 vCPUs (Intel Xeon)."]}}